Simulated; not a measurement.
{"formula": "MoAl12", "space_group": "Im-3", "property": "optical response and colour of a metal", "method": {"name": "r²SCAN", "program": "dft", "known_error": "In our tests on 21 metals, its reflectance near 633 nm missed the measured one by 4 percentage points in the median, but by 19 to 28 in copper, TiN and AuAl₂, and in an earlier test by 38 in VN."}, "notes": ["The spectrum is that of independent particles, without local fields or spin–orbit coupling. The free electrons' damping isn't calculated, but taken as 0.1 eV. The transitions between bands are smeared by 0.1 eV, and their lifetimes, which would smooth peaks and dips, are left out.", "A reflectance is a flat surface's at normal incidence, and the colour is that of its mirror reflection in daylight. They and ε are means over polarisations. The film is free-standing and has that mean ε, and the sunlight is AM1.5G. The sphere is far smaller than the wavelength, and a value for a range is a mean over photon energy.", "The lowest plasmon is taken as the first energy at which ε₁ rises through zero with an ε₂ under 2, or under 5 if that zero is sharp. The strongest peak of energy loss can lie far higher. Over 8 eV ε₁ often grazes zero, so the plasmon can be many eV wide, and another zero could have counted. Its energy hasn't been tested against measurement."], "values": {"unscreened_plasma_energy_of_free_electrons_eV": 3.76, "lowest_plasmon_eV": 16.95, "interband_onset_eV": null, "reflectance_percent": {"450 nm": 71, "550 nm": 69, "633 nm": 71, "650 nm": 71}, "permittivity_at_633_nm": {"ε1": -12, "ε2": 50}, "interband_ε2": {"0.5 eV": 83, "0.75 eV": 66, "1 eV": 94, "1.25 eV": 60, "1.5 eV": 53, "2 eV": 47, "3 eV": 23, "5 eV": 6.5}, "plasmonic_quality_−ε1/ε2_at_633_nm": 0.24, "colour_CIELAB": {"L*": 87, "a*": 1, "b*": -1, "C*": 1}, "sunlight_absorbed_by_an_opaque_piece_percent": 30, "daylight_through_a_10_nm_film_percent": 9, "absorption_of_a_small_sphere_in_water_um2_per_um3": {"400 to 700 nm": 7.0, "700 to 1350 nm": 2.3}, "mean_interband_ε2_from_800_to_2500_nm": 70}, "structure": {"cell": {"a": 7.536}, "sites": [["Mo", "2a", 0, 0, 0], ["Al", "24g", 0, 0.1867, 0.3073]], "relaxed_in": "r²SCAN", "starting_structure": "a calculated one from the Materials Project"}, "ground_state": {"method": "r²SCAN", "program": "dft", "energy_above_hull_meV_per_atom": 15, "magnetic_order": "none"}, "notes_on_the_results": {"notes": ["The mean ε₁ first rises through zero at 0.39 eV, but with an ε₂ of 106 that is too damped to count as a plasmon. The lowest zero that is sharp, or has little loss, is the plasmon at 16.95 eV.", "Up to 8 eV, the mean ε₂ of the transitions between bands has a local peak of 94 at 1.0 eV. It is already over 1 at 0.3 eV, the lowest energy that is looked at, so no onset is given. A clear window, in which it stays under 1 just above the plasmon, is looked for only where the plasmon lies under 5 eV.", "The absorption of a small sphere of it in water has no strong, clear peak between 0.5 and 5 eV, but rises to 46 μm² per μm³ by 5 eV. The sphere's plasmon needs ε₁ near −3.5 and a small ε₂."]}, "run_times": {"this_property": ["r²SCAN single point with independent-particle optics (13 atoms, 256 k-points, 69 empty bands): 87 s on 4 vCPUs (AMD EPYC)."]}}